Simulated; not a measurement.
{"formula": "Bi2Sn3Te6", "space_group": "R-3m", "property": "effective masses", "method": {"name": "r²SCAN+rVV10 without spin–orbit coupling or phonons, as the bare bands' conductivity masses, averaged over each edge's carriers at 300 K", "program": "The DFT code and BoltzTraP2 26.3.1", "known_error": "In our tests on two lead chalcogenides, of whose gaps spin–orbit coupling takes much, masses without it were about four times the measured ones or more."}, "notes": ["A carrier's mass is the harmonic mean over directions.", "The distance to the next band is the least at one k-point, among the states within 0.1 eV of the edge.", "Coordinates of k are in the reciprocal axes of the conventional cell.", "The remaining notes are on the crystal's structure and ground state.", "Without spin–orbit coupling, the gap in r²SCAN+rVV10 of a compound of Pb, Bi or Po can be far wider than the real one, as it is in PbTe and Bi₂Te₃.", "With spin–orbit coupling a gap in r²SCAN+rVV10 is usually too narrow, so it needn't be nearer the real one than the gap without."], "caution": "Some of these results are doubtful; see the notes after them.", "values": {"electron_mass_mₑ": 0.26, "electron_masses_by_direction_mₑ": {"in the ab plane": 0.19, "along c": 0.76}, "electron_density_of_states_mass_mₑ": 0.64, "effective_density_of_conduction_states_at_300_K_per_cm3": 1.3e+19, "conduction_bottom_at": "zone-boundary point k = (0, 0, 1.5)", "distance_to_the_next_conduction_band_eV": 0.07, "hole_mass_mₑ": 0.32, "hole_masses_by_direction_mₑ": {"in the ab plane": 0.23, "along c": 1.2}, "hole_density_of_states_mass_mₑ": 0.32, "effective_density_of_valence_states_at_300_K_per_cm3": 4.5e+18, "valence_top_at": "zone-boundary point k = (0, 0, 1.5)", "distance_to_the_next_valence_band_eV": 0.3}, "structure": {"cell": {"a": 4.439, "c": 64.201}, "sites": [["Bi", "6c", 0, 0, 0.4512], ["Sn", "3a", 0, 0, 0], ["Sn", "6c", 0, 0, 0.2756], ["Te", "6c", 0, 0, 0.0861], ["Te", "6c", 0, 0, 0.1893], ["Te", "6c", 0, 0, 0.3621]], "relaxed_in": "r²SCAN+rVV10", "starting_structure": "a calculated one, made by putting other elements into a structure from the Materials Project or the Crystallography Open Database and relaxing it with the learned potential PET-OMat"}, "ground_state": {"method": "r²SCAN+rVV10", "program": "dft", "energy_above_hull_meV_per_atom": 3, "magnetic_order": "none"}, "notes_on_the_results": {"notes": ["Spin–orbit coupling, which is left out, takes much of HSE06's gap, so the real masses may be far from these, and even several times lighter.", "With spin–orbit coupling HSE06 leaves little or no gap, so the real crystal may be a semimetal without these band edges.", "A check of the slopes at some points suggests that the interpolation makes the electrons about 11% too heavy."]}, "run_times": {"this_property": ["r²SCAN+rVV10 single point with band energies, 6 runs (11 atoms, 100 k-points): from 11 s (bands at 24 k-points) to 32 s (bands at 259 k-points) on 16 vCPUs (AMD EPYC), summing to 2.3 min.", "BoltzTraP2, band interpolation and Boltzmann transport (11 atoms, 8 bands, 659 irreducible k-points): 19 s on 4 vCPUs (AMD EPYC).", "Together these used 39 vCPU-minutes."]}}